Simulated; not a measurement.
{"formula": "CaRuO4", "space_group": "P-1", "property": "band gap and magnetic moments under pressure", "method": {"name": "r²SCAN, from cells of slightly less and more volume with the shape and atoms relaxed, at 0 K", "program": "dft", "known_error": "In our tests of r²SCAN on nine mostly stiff crystals without moments, the gap's dE/d ln V was on average 1.0 eV from the measured one and its dE/dP 7 meV per GPa, though a soft crystal's error per GPa can be many times that, and those tests say nothing of a magnet's slopes."}, "notes": ["The remaining notes are on the crystal's structure and ground state.", "r²SCAN can choose the wrong magnetic order, or give one to a crystal that really has none."], "caution": "Some of these results are doubtful; see the notes after them.", "values": {"gap_slope_with_pressure_meV_per_GPa": -5.6, "gap_slope_with_log_volume_eV": 0.45, "least_direct_gap_slope_with_log_volume_eV": 0.34, "log_moment_slope_with_log_volume": 0.13, "hydrostatic_bulk_modulus_GPa": 80.1}, "structure": {"cell": {"a": 5.057, "b": 5.333, "c": 6.475, "alpha": 111.15, "beta": 107, "gamma": 93.1}, "sites": [["Ca", "2i", 0.1125, 0.352, 0.2359], ["Ru", "2i", 0.3864, 0.1353, 0.7136], ["O", "2i", 0.1267, 0.3006, 0.5902], ["O", "2i", 0.2209, 0.058, 0.9002], ["O", "2i", 0.2961, 0.6467, 0.0876], ["O", "2i", 0.452, 0.7981, 0.5565]], "relaxed_in": "r²SCAN", "starting_structure": "a calculated one from the Alexandria database"}, "ground_state": {"method": "r²SCAN", "program": "dft", "energy_above_hull_meV_per_atom": 14, "band_gap_eV": 0.96, "magnetic_order": "antiferromagnetic"}, "notes_on_the_results": {"notes": ["With 2% less and more volume (steps of 0.02 in ln V), and the shape and atoms relaxed, in the same magnetic order, the pressure changes by +1.70 and −1.51 GPa, which is a bulk modulus of 80.1 GPa. Each 1% of volume changes a by 0.26%, b by 0.33% and c by 0.22%, and the angles too.", "The r²SCAN gap changes by −11 meV when squeezed and by +7 meV when stretched, so dE/d ln V is 0.45 eV and dE/dP is −5.6 meV per GPa.", "The least direct gap changes by −8 meV when squeezed and by +6 meV when stretched, so its dE/d ln V is 0.34 eV and its dE/dP is −4.2 meV per GPa.", "The integral of the spin density's size, which is 0.34 μB per atom, changes by −0.27% when squeezed and by +0.25% when stretched, so d ln m/d ln V is 0.13.", "A slope of under 1 eV in the volume is within the method's error, so even its sign is unsure.", "The remaining notes are on the crystal's structure and ground state.", "The crystal's relaxation began in space group I4_1/a with 12 atoms in the primitive cell, and didn't keep that symmetry.", "Another structure of this formula, one from OQMD in space group Pbcn, lies 10 meV per atom below the crystal.", "Without a U, the gap in r²SCAN of a compound with moments on an open d shell can be several times too narrow.", "The ground state leaves out spin–orbit coupling, which is strong on Ru, and can change or remove the moments, and with them the order and any gap."]}, "run_times": {"this_property": ["r²SCAN relaxation in a fixed cell, 11 runs (24 atoms, 140 k-points, spin-polarised): from 35 s (2 steps) to 74 s (5 steps) on 16 vCPUs (AMD EPYC), summing to 9.8 min.", "r²SCAN single point with band energies, 3 runs (24 atoms, 140 k-points, spin-polarised): from 36 s to 42 s (both of those: bands at 67 k-points) on 16 vCPUs (AMD EPYC), summing to 1.9 min.", "Together these used 3.1 vCPU-hours."]}}